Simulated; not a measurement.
{"formula": "Ag2CuCoO4", "space_group": "P2/m", "property": "Bader charges", "method": {"name": "r²SCAN+U (U = 3 eV on Cu and 2.3 eV on Co), with Bader's analysis of the density", "program": "our DFT code", "known_error": "In our tests on over 100 crystals, our DFT code's and VASP's mean charges of an element differed by 0.01 e in the median, and by about 0.3 e at most, in perchlorates, where our DFT code's match a calculation with all the electrons."}, "notes": ["A Bader charge is not an oxidation state: in a salt it's usually smaller, and in an alloy it also counts how the atoms share the space.", "Our own script averages the atoms' charges, and gives any maximum of the density on a bond between two like atoms of a non-metal or metalloid to those atoms.", "The remaining notes are on the crystal's structure and ground state.", "In our tests on ten oxides and oxychlorides of divalent Cu, the gap in r²SCAN with a U missed measured ones by 0.4 eV on average, and was from 1.0 too narrow to 0.4 too wide.", "r²SCAN+U can choose the wrong magnetic order, or give one to a crystal that really has none.", "Where Cu is beyond divalent, the gap and the moments can be false: r²SCAN with a U gave both to LaCuO₃, whose films are paramagnetic metals (Wang et al., arXiv:2504.07369, 2025)."], "structure": {"cell": {"a": 5.061, "b": 2.908, "c": 6.363, "beta": 105.47}, "sites": [["Ag", "1a", 0, 0, 0], ["Ag", "1e", 0.5, 0.5, 0], ["Cu", "1f", 0, 0.5, 0.5], ["Co", "1g", 0.5, 0, 0.5], ["O", "2m", 0.1246, 0, 0.3384], ["O", "2n", 0.3975, 0.5, 0.6595]], "relaxed_in": "r²SCAN+U (U = 3 eV on Cu and 2.3 eV on Co)", "starting_structure": "a calculated one, made by putting other elements into a structure from the Materials Project or the Crystallography Open Database and relaxing it with the learned potential PET-OMat"}, "values": {"mean_charges_e": {"Ag": 0.54, "Cu": 1.4, "Co": 1.52, "O": -1.0}, "mean_basin_volumes_Å3": {"Ag": 16.9, "Cu": 7.7, "Co": 7.2, "O": 10.4}}, "ground_state": {"method": "r²SCAN+U", "program": "our DFT code", "energy_above_hull_meV_per_atom": 13, "magnetic_order": "antiferromagnetic"}, "run_times": {"this_property": ["Our DFT code, r²SCAN+U single point with Bader charges (16 atoms, 210 k-points, spin-polarised): 43 s on 16 vCPUs (AMD EPYC)."]}}